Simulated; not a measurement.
{"formula": "Hf4ZnPN2", "space_group": "P-6m2", "property": "electric field gradients and quadrupole couplings", "method": {"name": "r²SCAN", "program": "dft", "known_error": "In our tests on 74 crystals, 83 quadrupole couplings of various elements lay typically 10% from the measured ones, and within 25% four times in five, though small ones can be far off."}, "notes": ["The gradients are for atoms at rest. Vzz is the tensor's principal value of largest size. A coupling is the size of eQVzz/h, for the isotope's tabulated quadrupole moment Q (Stone, IAEA, INDC(NDS)-0833, 2021). A site's number counts its element's sites in the structure's order.", "Spin–orbit coupling is left out, which can move the gradients at and beside Hf. In our tests it moved some heavy elements' by next to nothing, and Bi's in Bi₂Se₃ by over half."], "caution": "Some of these results are doubtful; see the notes after them.", "structure": {"cell": {"a": 3.295, "c": 12.81}, "sites": [["Hf", "2g", 0, 0, 0.3621], ["Hf", "2h", "1/3", "2/3", 0.1705], ["Zn", "1a", 0, 0, 0], ["P", "1d", "1/3", "2/3", 0.5], ["N", "2i", "2/3", "1/3", 0.2634]], "relaxed_in": "r²SCAN", "starting_structure": "a calculated one from the Open Quantum Materials Database"}, "values": {"sites": {"Hf1": {"Vzz_1e21_V_per_m2": -3.24, "asymmetry": 0.0, "isotope": "177Hf", "quadrupole_coupling_size_MHz": 264, "highest_NQR_line_MHz": 56.6}, "Hf2": {"Vzz_1e21_V_per_m2": 8.55, "asymmetry": 0.0, "isotope": "177Hf", "quadrupole_coupling_size_MHz": 697, "highest_NQR_line_MHz": 149}, "Zn": {"Vzz_1e21_V_per_m2": -11.2, "asymmetry": 0.0, "isotope": "67Zn", "quadrupole_coupling_size_MHz": 33.1, "highest_NQR_line_MHz": 9.92}, "P": {"Vzz_1e21_V_per_m2": 0.87, "asymmetry": 0.0}, "N": {"Vzz_1e21_V_per_m2": -0.24, "asymmetry": 0.0, "Vzz_axis": "along c", "isotope": "14N", "quadrupole_coupling_size_MHz": 0.12, "highest_NQR_line_MHz": 0.09}}}, "ground_state": {"method": "r²SCAN", "program": "dft", "energy_above_hull_meV_per_atom": 124, "magnetic_order": "none"}, "notes_on_the_results": {"notes": ["By Löwdin's projections, N's p orbital along the axis of Vzz holds 1.40 electrons, and the two across it 1.40 each on average. These counts move charge from anions to cations, so they compare only between sites with like neighbours, and to about 0.03 electron. In our tests an imbalance of under 0.2 electron followed the gradient poorly.", "At Hf1, Hf2, Zn and P, a coarser mesh of k-points may change the gradient by up to a quarter, or by 0.04 × 10²¹ V/m² where it is small."]}, "run_times": {"this_property": ["r²SCAN single point with electric field gradients (8 atoms, 4,375 k-points): 56 s on 16 vCPUs (Intel Xeon).", "r²SCAN single point with electric field gradients (8 atoms, 1,805 k-points): 50 s on 4 vCPUs (Intel Xeon).", "r²SCAN single point (8 atoms, 900 k-points): 59 s on 4 vCPUs (Intel Xeon).", "Together these used 22 vCPU-minutes."]}}